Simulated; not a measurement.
{"formula": "Ca4Pt3Au", "space_group": "P4/mmm", "property": "surface energy and work function", "of": {"face": "(1 0 0)", "terminations": ["Ca2PtAu, with Ca2Pt2 at 2.48 Å beneath it as cut", "Ca2Pt2, with Ca2PtAu at 2.48 Å beneath it as cut"]}, "method": {"name": "r²SCAN on a slab", "program": "dft", "known_error": "In our r²SCAN tests, work functions were 0.2 eV too low on average and up to 0.7 (37 faces of 16 crystals), and five elements' mean surface energies within 21% of measurement; compounds' are untested."}, "notes": ["The surface stress is rough: in our test on one face of a metal, it went from 0.8 to 1.9 N/m with the mesh and the thickness.", "The slab's two sides differ, so its energy and stress are their means, and any pair of numbers is in the order of the terminations.", "The slab is bare and stoichiometric. A learned potential (PET-OMat) chose its cut and starting positions, from which r²SCAN relaxed it, with its middle held. A reconstruction may have been missed, and no other thickness was tried.", "The values leave out spin–orbit coupling."], "structure": {"cell": {"a": 4.955, "c": 7.005}, "sites": [["Ca", "4i", 0, 0.5, 0.2422], ["Pt", "1a", 0, 0, 0], ["Pt", "1b", 0, 0, 0.5], ["Pt", "1c", 0.5, 0.5, 0], ["Au", "1d", 0.5, 0.5, 0.5]], "relaxed_in": "r²SCAN", "starting_structure": "a calculated one from the Alexandria database", "slab": {"atoms": 24, "thickness_A": 14.9, "surface_cell": {"a": 4.96, "b": 7.0, "gamma": 90.0}}}, "values": {"mean_surface_energy_J_per_m2": 0.81, "work_function_eV": [2.95, 2.94], "mean_tensile_surface_stress_averaged_over_directions_N_per_m": 1.1, "outer_atoms_move_out_from_slab_middle_A": [{"Pt": -0.21, "Ca": 0.0, "Au": -0.13}, {"Ca": 0.09, "Pt": -0.25}]}, "ground_state": {"method": "r²SCAN", "program": "dft", "energy_above_hull_meV_per_atom": 33, "magnetic_order": "none"}, "notes_on_the_results": {"notes": ["The cut breaks 17.3 Ca–Pt (3.00 to 3.07 Å), 11.5 Ca–Ca (3.50 Å), 5.8 Ca–Au (3.07 Å), 5.8 Pt–Au (3.50 Å) and 5.8 Pt–Pt (3.50 Å) bonds per nm², for the two new faces together."]}, "run_times": {"this_property": ["The learned potential PET-OMat, first guess at the structure, which DFT may not use (8 atoms): 14 s on 4 vCPUs (Intel Xeon).", "The learned potential PET-OMat, screening and relaxations of candidate slabs, 4 runs (at most 112 atoms): from 29 s (1 face) to 4.2 min (13 faces) on 16 vCPUs (AMD EPYC), summing to 6.4 min.", "r²SCAN relaxation in a fixed cell, 5 runs (cell with vacuum): from 35 s (24 atoms, 40 k-points, 4 steps) to 5.5 min (48 atoms, 20 k-points, 5 steps) on 16 vCPUs, summing to 11 min.", "r²SCAN single point, 7 runs: from 26 s (16 atoms, 714 k-points) to 2.3 min (48 atoms, 42 k-points, cell with vacuum) on 16 vCPUs, summing to 7.3 min.", "r²SCAN single point, 2 runs (8 atoms): 67 s (1,232 k-points) and 91 s (1,309 k-points) on 4 vCPUs (Intel Xeon).", "Together these used 6.8 vCPU-hours.", "These runs were for 5 cuts of its faces together."]}}